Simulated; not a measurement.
{"material": "amorphous SiO₂/largely crystalline HfO₂ with an oxide layer of 75% P and 25% Ti", "family": "dipole layers between amorphous silica and largely crystalline hafnia", "design": {"dopant": "P", "codopant": "Ti", "share": 25}, "added_cations_1e14_per_cm2": {"P": 5.44, "Ti": 1.81}, "method": "Learned potentials made this structure. NEP89 quenched the two films, and PET-MAD relaxed them, and then, with every mass set to 25 u, melted the middle of the stack at 5000 K, held it at 3200 K for 4.5 ps, cooled it to 1400 K in 9 ps and then to 100 K, and relaxed it. r²SCAN at 500 eV (PAW, Γ point, dipole correction) then relaxed it for up to 12 steps, towards 0.12 eV/Å. Atoms tagged 0 stayed where the potentials put them, and those tagged 2 moved as one body. The undoped stacks' and crystalline oxides' values were calculated beforehand in the DFT code, with the same PAW files. A threshold shift is the vacuum step of a blank, which is the same stack with a layer of HfO₂, less this stack's. Each film's order is measured by the strongest Bragg peak of its outermost 12 cations, which is 1 in a perfect crystal. With only that many atoms, even a glass has a sizeable peak by chance. They are mostly atoms that are held during the melt, so either film can be less ordered nearer the layer. A cell counts only if a chain of bonds to oxygen joins the silica to the hafnia. By our own rule, a bond is within 1.25 times the sum of two covalent radii, or 3.1 Å for Ag, Cd, Hg, Tl, Pb, Bi and Po. This test wasn't applied to the blank's cells, or to those of the check against measurements. In trials with P alone, no chain of bonds joined the silica to the hafnia in 3 of 16 cells. The shift of such a cell is that of two separate faces with the oxide between them, and not of a bonded gate stack.", "check_against_measurements": "This method missed its check: for six elements, differences between mean shifts were 0.32 V off, where 0.25 was allowed and predicting no change gives 0.44. That supports a large change's direction, and not its size. The other quantities are unchecked. No measured shift was compared for P. Measured with Ti alone, in other stacks: about +0.25 V for 1 nm of its oxide (Maeng et al., Applied Physics Letters 96, 082905, 2010).", "limits": "There is no silicon channel, gate metal or fixed charge, and the layer was put at the interface by hand. The potentials have no explicit long-range electrostatics. PET-MAD's energies favour large dipoles more than r²SCAN's do, so it probably exaggerates differences between layers. The slab's free faces can set its gap. The melt's height is fixed by an assumed volume for each oxide, which the added thickness mostly repeats.", "zero_of_the_shifts": "The blank only adds HfO₂ to HfO₂, which should shift nothing, yet its vacuum step lies 0.26 ± 0.05 V from that of the stack with no layer, for an unknown cause. So the zero of these shifts is unsure by about that much, and those from the blank were mostly more negative than the measured ones.", "threshold_shift_of_all_cells_V": {"mean": -0.419, "standard_error": 0.09, "cells": 112, "mean_from_the_stack_with_no_layer": -0.178}, "r2SCAN": {"vacuum_step_hafnia_less_silica_eV": -0.313, "slab_gap_eV": 2.324, "highest_filled_state_shares": {"O": 0.96, "Si": 0.0, "Hf": 0.04, "P": 0.0, "Ti": 0.0}, "lowest_empty_state_shares": {"O": 0.2, "Si": 0.01, "Hf": 0.0, "P": 0.01, "Ti": 0.78}, "threshold_shift_V": -1.478, "largest_force_left_eV_per_angstrom": 0.1, "dopants": {"P": {"effective_coordination_number": 3.88, "oxygen_bond_angstrom": 1.538, "share_of_its_oxygens_on_Si": 0.05, "share_of_its_oxygens_on_Hf": 0.67}, "Ti": {"effective_coordination_number": 4.28, "oxygen_bond_angstrom": 1.873, "share_of_its_oxygens_on_Si": 0.22, "share_of_its_oxygens_on_Hf": 0.67}}, "strongest_Bragg_peak_of_the_outermost": {"Hf": 1.0, "Si": 0.77}, "fewest_bonds_to_cut_to_part_the_films": 4, "Si_O_Si_bridges": 46, "oxygens_on_one_Si": 4, "O_O_bonds": 0}, "structure_from_the_learned_potentials": {"cell_angstrom": [10.5, 10.5, 30.0], "elements": "O O Si O Si O Si O O O O Si O Si O O Si O O O O O O Si O O O O Si O O O Si Si Si O O Si O O Si O Si O O Si Si O O Si O Si Si O Si Si O O O O O O O O O O O Si O O Si Si Hf O O Hf O Hf Hf O O O O O O Hf O Hf O O O O O Hf Hf O Hf Hf O O Hf Hf O O Hf Hf Hf O O Hf O Hf O O O O O O Hf Hf O O O Hf O Hf O O O O O O O O O O O O Hf O O O Hf Hf P P O P O O Ti O O O O O O O O O O P Ti O P P O O O O O", "tags": "111000110001001010101111110011110111101001001100010100001011100110110101222222112212222211212222122111211211212111222212121211211121111121121121111111111111111111111111111", "positions_angstrom": [[7.094, 2.827, 10.463], [3.178, 5.684, 9.942], [0.425, 6.159, 10.807], [10.055, 2.446, 9.04], [4.059, 4.326, 6.09], [10.076, 6.903, 7.882], [3.122, 6.143, 11.491], [8.332, 1.959, 12.517], [9.13, 8.247, 6.003], [6.52, 6.773, 7.845], [8.006, 0.011, 5.935], [4.322, 8.728, 10.643], [5.602, 4.932, 6.024], [1.937, 6.441, 5.782], [1.019, 7.366, 9.855], [5.473, 0.71, 6.673], [5.179, 4.604, 13.418], [7.048, 4.171, 8.077], [7.249, 6.863, 12.635], [9.766, 10.467, 7.788], [8.955, 0.478, 10.366], [5.502, 7.958, 9.897], [3.528, 9.495, 9.441], [3.106, 0.56, 9.394], [4.961, 3.941, 9.665], [9.517, 6.455, 11.515], [3.003, 5.303, 5.244], [2.064, 6.485, 7.407], [9.1, 0.62, 11.989], [6.551, 4.015, 12.755], [2.223, 3.31, 9.374], [4.187, 5.326, 12.372], [3.913, 1.186, 6.517], [7.936, 6.634, 11.177], [6.572, 4.119, 9.634], [4.776, 9.814, 11.769], [1.572, 5.924, 11.947], [9.46, 9.825, 6.298], [7.171, 5.408, 10.416], [7.665, 1.368, 8.13], [1.809, 9.397, 6.04], [7.978, 7.793, 9.995], [6.841, 5.403, 7.022], [6.835, 9.361, 8.049], [8.324, 9.967, 12.937], [0.677, 3.293, 9.896], [6.793, 7.977, 8.904], [0.389, 10.054, 5.514], [3.007, 0.001, 5.807], [4.391, 0.881, 11.811], [3.948, 2.685, 5.798], [3.48, 4.323, 9.143], [1.074, 7.456, 8.243], [0.328, 6.162, 5.477], [9.141, 1.09, 8.804], [9.542, 6.713, 6.355], [2.888, 1.14, 12.489], [3.537, 4.511, 7.571], [4.213, 1.364, 10.281], [5.667, 1.616, 12.458], [0.172, 4.818, 9.925], [3.166, 1.264, 7.962], [1.465, 8.93, 7.602], [0.836, 2.728, 11.425], [3.445, 7.712, 11.521], [2.218, 7.992, 5.278], [0.174, 0.488, 12.404], [6.915, 2.604, 12.058], [8.254, 5.712, 6.242], [1.685, 0.629, 10.191], [6.946, 0.243, 7.179], [1.438, 1.238, 11.696], [9.877, 8.873, 24.319], [2.873, 2.376, 22.75], [8.122, 4.78, 24.745], [8.126, 0.966, 23.23], [9.871, 2.378, 22.747], [4.624, 0.966, 23.233], [4.772, 6.097, 16.608], [8.844, 9.091, 20.566], [2.874, 7.624, 22.733], [1.125, 10.018, 24.751], [0.554, 0.122, 16.472], [8.128, 10.022, 24.751], [9.875, 5.097, 22.931], [6.376, 8.875, 24.323], [6.374, 10.351, 22.941], [1.127, 6.212, 23.213], [7.009, 6.777, 16.275], [4.419, 1.118, 20.986], [4.622, 10.022, 24.756], [3.95, 7.158, 18.201], [9.88, 7.624, 22.731], [2.876, 3.629, 24.331], [6.374, 3.633, 24.326], [8.123, 2.336, 24.702], [4.331, 2.011, 15.444], [9.873, 3.63, 24.329], [9.876, 10.351, 22.935], [5.624, 5.068, 17.966], [6.452, 5.304, 19.771], [8.565, 7.041, 17.86], [4.626, 2.334, 24.707], [5.411, 3.554, 20.221], [7.804, 1.687, 16.916], [1.125, 0.965, 23.229], [9.755, 0.243, 20.33], [5.657, 5.643, 14.59], [1.125, 7.576, 24.689], [9.736, 5.46, 20.368], [1.125, 4.774, 24.747], [4.838, 8.933, 18.65], [9.234, 0.654, 18.258], [6.765, 7.465, 19.02], [6.375, 5.098, 22.925], [8.128, 7.582, 24.684], [6.37, 2.377, 22.746], [2.877, 5.094, 22.933], [2.799, 0.16, 20.376], [8.126, 6.215, 23.211], [4.77, 6.276, 20.936], [4.626, 4.778, 24.747], [3.138, 8.712, 20.095], [2.875, 8.873, 24.321], [0.395, 3.787, 19.769], [7.126, 8.303, 20.875], [1.121, 2.331, 24.704], [6.385, 9.378, 14.44], [7.949, 6.37, 21.116], [7.939, 3.876, 20.802], [6.377, 7.627, 22.732], [4.188, 2.776, 17.218], [1.168, 6.158, 21.087], [3.848, 0.224, 18.567], [8.086, 1.116, 21.081], [8.939, 3.333, 16.399], [4.629, 7.581, 24.684], [5.773, 9.514, 20.219], [4.664, 2.123, 18.951], [2.875, 10.349, 22.937], [1.321, 3.637, 17.523], [6.305, 1.95, 15.777], [4.626, 6.213, 23.212], [2.941, 6.697, 20.269], [7.988, 9.596, 14.418], [1.743, 3.689, 19.08], [8.323, 0.166, 15.425], [10.335, 10.083, 17.625], [8.714, 5.072, 14.57], [2.288, 2.643, 15.429], [6.899, 2.522, 20.833], [10.048, 6.911, 19.181], [9.717, 5.792, 16.699], [4.568, 8.008, 15.598], [5.879, 9.627, 16.941], [8.528, 8.198, 14.654], [1.035, 0.707, 21.135], [9.448, 8.834, 17.405], [0.667, 9.926, 18.95], [4.4, 3.409, 14.104], [2.886, 5.078, 16.1], [1.883, 3.926, 16.074], [7.467, 6.514, 14.496], [2.651, 4.897, 19.216], [5.239, 9.362, 15.562], [9.542, 4.611, 15.791], [6.706, 1.874, 18.66], [4.279, 10.469, 15.151], [8.234, 5.234, 18.804], [2.5, 2.404, 19.418], [0.525, 4.305, 15.294]]}, "structure_after_r2SCAN": {"cell_angstrom": [10.5, 10.5, 30.0], "elements": "O O Si O Si O Si O O O O Si O Si O O Si O O O O O O Si O O O O Si O O O Si Si Si O O Si O O Si O Si O O Si Si O O Si O Si Si O Si Si O O O O O O O O O O O Si O O Si Si Hf O O Hf O Hf Hf O O O O O O Hf O Hf O O O O O Hf Hf O Hf Hf O O Hf Hf O O Hf Hf Hf O O Hf O Hf O O O O O O Hf Hf O O O Hf O Hf O O O O O O O O O O O O Hf O O O Hf Hf P P O P O O Ti O O O O O O O O O O P Ti O P P O O O O O", "tags": "111000110001001010101111110011110111101001001100010100001011100110110101222222112212222211212222122111211211212111222212121211211121111121121121111111111111111111111111111", "positions_angstrom": [[7.11, 2.805, 10.418], [3.166, 5.722, 9.882], [0.428, 6.159, 10.803], [10.055, 2.446, 9.04], [4.059, 4.326, 6.09], [10.076, 6.903, 7.882], [3.123, 6.184, 11.432], [8.395, 1.974, 12.472], [9.13, 8.247, 6.003], [6.52, 6.773, 7.845], [8.006, 0.011, 5.935], [4.332, 8.74, 10.618], [5.602, 4.932, 6.024], [1.937, 6.441, 5.782], [1.007, 7.375, 9.852], [5.473, 0.71, 6.673], [5.209, 4.628, 13.278], [7.048, 4.171, 8.077], [7.195, 6.944, 12.525], [9.766, 10.467, 7.788], [8.983, 0.463, 10.335], [5.517, 7.945, 9.908], [3.574, 9.51, 9.398], [3.138, 0.569, 9.393], [4.964, 3.964, 9.68], [9.521, 6.462, 11.51], [3.003, 5.303, 5.244], [2.064, 6.485, 7.407], [9.154, 0.628, 11.944], [6.593, 4.019, 12.664], [2.229, 3.321, 9.375], [4.271, 5.416, 12.237], [3.913, 1.186, 6.517], [7.953, 6.646, 11.126], [6.578, 4.116, 9.63], [4.789, 9.82, 11.738], [1.594, 5.914, 11.92], [9.46, 9.825, 6.298], [7.211, 5.403, 10.381], [7.665, 1.368, 8.13], [1.809, 9.397, 6.04], [8.011, 7.797, 9.946], [6.841, 5.403, 7.022], [6.835, 9.361, 8.049], [8.358, 9.944, 12.785], [0.68, 3.297, 9.892], [6.793, 7.977, 8.904], [0.389, 10.054, 5.514], [3.007, 0.001, 5.807], [4.432, 0.89, 11.794], [3.948, 2.685, 5.798], [3.483, 4.334, 9.143], [1.074, 7.456, 8.243], [0.328, 6.162, 5.477], [9.141, 1.09, 8.804], [9.542, 6.713, 6.355], [2.933, 1.172, 12.47], [3.537, 4.511, 7.571], [4.252, 1.375, 10.263], [5.736, 1.587, 12.426], [0.17, 4.821, 9.918], [3.166, 1.264, 7.962], [1.465, 8.93, 7.602], [0.853, 2.733, 11.417], [3.395, 7.76, 11.465], [2.218, 7.992, 5.278], [0.216, 0.486, 12.381], [6.964, 2.59, 12.018], [8.254, 5.712, 6.242], [1.724, 0.639, 10.193], [6.946, 0.243, 7.179], [1.476, 1.253, 11.695], [9.998, 9.082, 24.029], [2.994, 2.584, 22.46], [8.243, 4.988, 24.456], [8.247, 1.174, 22.94], [9.992, 2.586, 22.457], [4.745, 1.174, 22.944], [4.785, 6.182, 16.422], [8.961, 9.263, 20.244], [2.994, 7.832, 22.444], [1.246, 10.226, 24.461], [0.566, 0.288, 16.143], [8.249, 10.23, 24.461], [9.996, 5.305, 22.641], [6.497, 9.083, 24.033], [6.495, 10.559, 22.651], [1.248, 6.42, 22.924], [6.981, 6.866, 16.099], [4.537, 1.331, 20.709], [4.743, 10.23, 24.466], [4.011, 7.316, 17.964], [10.001, 7.832, 22.441], [2.996, 3.838, 24.042], [6.495, 3.841, 24.037], [8.244, 2.544, 24.413], [4.323, 2.066, 15.233], [9.994, 3.838, 24.039], [9.997, 10.559, 22.645], [5.658, 5.182, 17.778], [6.543, 5.485, 19.547], [8.644, 7.211, 17.605], [4.747, 2.542, 24.417], [5.521, 3.729, 19.991], [7.837, 1.824, 16.65], [1.246, 1.173, 22.939], [9.871, 0.42, 20.046], [5.686, 5.63, 14.467], [1.246, 7.784, 24.399], [9.849, 5.66, 20.1], [1.246, 4.982, 24.457], [4.915, 9.096, 18.425], [9.287, 0.838, 17.971], [6.846, 7.65, 18.763], [6.496, 5.306, 22.636], [8.249, 7.79, 24.395], [6.491, 2.585, 22.456], [2.998, 5.302, 22.643], [2.92, 0.357, 20.124], [8.247, 6.423, 22.922], [4.874, 6.48, 20.654], [4.747, 4.987, 24.457], [3.232, 8.907, 19.819], [2.996, 9.081, 24.031], [0.477, 3.968, 19.522], [7.239, 8.512, 20.596], [1.242, 2.539, 24.414], [6.4, 9.408, 14.204], [8.066, 6.578, 20.834], [8.044, 4.066, 20.536], [6.498, 7.835, 22.443], [4.23, 2.945, 16.947], [1.267, 6.357, 20.801], [3.977, 0.425, 18.313], [8.208, 1.299, 20.786], [8.985, 3.465, 16.16], [4.75, 7.789, 24.395], [5.865, 9.711, 19.965], [4.749, 2.338, 18.697], [2.996, 10.557, 22.648], [1.354, 3.788, 17.274], [6.311, 2.056, 15.53], [4.746, 6.421, 22.922], [3.034, 6.886, 19.987], [7.989, 9.618, 14.265], [1.815, 3.872, 18.815], [8.299, 0.235, 15.222], [10.381, 10.268, 17.326], [8.728, 5.15, 14.315], [2.285, 2.733, 15.198], [7.015, 2.704, 20.557], [10.173, 7.064, 18.859], [9.742, 5.945, 16.4], [4.572, 8.056, 15.311], [5.884, 9.701, 16.664], [8.544, 8.237, 14.552], [1.15, 0.888, 20.846], [9.493, 9.016, 17.147], [0.746, 10.139, 18.628], [4.365, 3.427, 13.857], [2.906, 5.182, 15.819], [1.906, 4.036, 15.817], [7.459, 6.559, 14.36], [2.72, 5.083, 18.922], [5.233, 9.41, 15.301], [9.578, 4.733, 15.537], [6.774, 2.054, 18.379], [4.291, 10.526, 14.88], [8.307, 5.422, 18.547], [2.587, 2.598, 19.156], [0.554, 4.424, 15.031]]}, "notes_on_the_results": {"note": "This is one small cell. Its step scatters from cell to cell by 0.6 to 1.2 V, depending on the layer, so only the mean of many is a prediction. A state's shares are as the DFT code divides it among the atoms, and another division would give other shares. In 32 of the 112 cells in the mean, cutting 3 bonds or fewer would part the two films. The other 80 have a mean shift of −0.44 ± 0.11 V."}, "run_times": ["melt and quench of 2 cells with the learned potential PET-MAD, 64 runs (171 atoms): 2,286 to 6,537 s each on 4 vCPUs (AMD EPYC, Intel Xeon).", "r²SCAN relaxation, 127 runs (171 atoms): 95 to 1,172 s each on 16 vCPUs (AMD EPYC, Intel Xeon).", "HSE06 single point, 3 runs (171 atoms): 509 to 821 s each on 16 vCPUs (AMD EPYC, Intel Xeon)."]}